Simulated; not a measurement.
{"formula": "BiSbTe3", "space_group": "P2/m", "property": "a dopant's or impurity's charge states, levels and formation energy", "of": {"defect": "Ge on Bi's site"}, "series": ["Guests on Bi's site in BiSbTe3 (P2/m)", "Ge on Bi's site in different crystals"], "results": {"r²SCAN+rVV10": {"method": {"name": "r²SCAN+rVV10 supercell at one k-point, searched from several starting structures in PBEsol, corrected for its size, and set against HSE06's band edges, with the energies of the states that are stable or nearly so from a larger supercell of 100 atoms at four k-points", "program": "VASP 6.6.1 for the supercells and the alignment of the band edges, and our DFT code for the host's permittivities, gap in HSE06 and competing phases, with our own scripts for the search, the relaxations and the size correction", "known_error": "As it's run here, 23 levels of single acceptors were 0.20 eV from measured ones on average, or 48% of their mean depth, and mostly too deep. It gave no value for 1 more, which may be the harder ones. For impurities of all sorts it missed our pass mark in Ge, since it lacked over a fifth of the levels and it often mistook the change from one guest to another: 29 levels were 24% of the gap off on average, and mostly too high. The tests of the method as it's run here weren't blind: the calculation, and our rules for which values count, were refined after results on those cases had been seen, though nothing was fitted to them. With earlier builds and no larger supercell, a blind test missed our pass mark on 15 acceptors, whose depths were 0.20 eV from measured ones on average (75% of the mean depth), and mostly too large. Formation energies were checked only for 8 interstitial 3d metals in Si, and were 0.43 eV (16%) from measured ones on average, and mostly too low.", "formation_energies": "They are VASP's, all raised by 0.02 eV, which is our DFT code's difference from it on single points at a charge of −1, each with its own elements. That is because VASP's PAW files here are lighter."}, "values": {"host_band_gap_in_HSE06_eV": 0.6, "stable_charges": [0, -1], "transition_levels": [{"charges": "0/-1", "rests_on": "a hydrogen-like model with r²SCAN's band mass", "above_valence_band_eV": 0.0, "below_conduction_band_eV": 0.6, "kind": "shallow acceptor"}], "formation_energy_with_fermi_level_at_valence_band_top_eV": {"0": 0.38, "-1": 0.38}, "formation_energy_with_fermi_level_in_mid_gap_eV": 0.08, "growth_for_these_energies": {"favours_the_defect": "most", "chemical_potentials_from_elements_at_0_K_eV": {"Ge": -0.26, "Bi": -0.67}, "in_equilibrium_with": ["solid BiGeTe₃ (structure by analogy)", "solid Bi₂Te₃ from the Materials Project"]}}, "bader_charges": {"method": "Bader's partition of r²SCAN+rVV10's density in our DFT code, on VASP's structures and spins, in units of e. They are usually much smaller than formal charges.", "by_the_cell's_charge": {"−1": {"guest": 0.43, "atom_that_it_replaces": 0.77, "nearest_neighbours": [{"element": "Te", "count": 6, "mean_charge": -0.48, "in_the_perfect_crystal": -0.5}]}}}, "second_code": {"method": "Our DFT code repeated the stable states in r²SCAN+rVV10 as single points on VASP's structures and spins, with its own PAW files and its own energies of the elements. It then searched each for a lower electronic state, with the spin free and the atoms held. The structures, the band edges, any change in a larger supercell and any hydrogen-like estimate are taken from the first calculation, so those aren't checked.", "formation_energy_from_the_elements_in_mid_gap": {"VASP_eV": 0.46, "dft_eV": 0.48, "difference_as_percent": 4.8}, "search_by_charge": {"−1": "It found no state more than 0.05 eV lower."}}}, "HSE06": {"method": {"name": "HSE06 supercell at one k-point, with the atoms relaxed from where r²SCAN+rVV10 left them after a search in PBEsol, and corrected for its size, with r²SCAN+rVV10's changes of energy in a larger supercell of 100 atoms at four k-points", "program": "Our DFT code, after the semilocal runs in VASP 6.6.1, with our own scripts for the search, the relaxations and the size correction", "known_error": "As it's run here, 22 levels of single acceptors were 0.12 eV from measured ones on average, or 29% of their mean depth. It gave no value for 2 more, which may be the harder ones. For impurities of all sorts it missed our pass mark in Ge, since it lacked over a fifth of the levels and it often mistook the change from one guest to another: 30 levels were 24% of the gap off on average, and mostly too high. The tests of the method as it's run here weren't blind: the calculation, and our rules for which values count, were refined after results on those cases had been seen, though nothing was fitted to them."}, "values": {"host_band_gap_eV": 0.63, "stable_charges": [0, -1], "transition_levels": [{"charges": "0/-1", "rests_on": "a hydrogen-like model with r²SCAN's band mass", "above_valence_band_eV": 0.0, "below_conduction_band_eV": 0.63, "kind": "shallow acceptor"}]}}, "DD-RSH-CAM": {"method": {"name": "DD-RSH-CAM supercell at one k-point, with the atoms relaxed from where r²SCAN+rVV10 left them after a search in PBEsol, and corrected for its size, with r²SCAN+rVV10's changes of energy in a larger supercell of 100 atoms at four k-points", "program": "Our DFT code, after the semilocal runs in VASP 6.6.1, with our own scripts for the search, the relaxations and the size correction", "known_error": "As it's run here, 20 levels of single acceptors were 0.53 eV from measured ones on average, or 122% of their mean depth, and mostly too deep. We count that as a miss. It gave no value for 4 more, which may be the harder ones. For impurities of all sorts it missed our pass mark in Ge, since it lacked over a fifth of the levels and it often mistook the change from one guest to another: 30 levels were 23% of the gap off on average, and mostly too high. The tests of the method as it's run here weren't blind: the calculation, and our rules for which values count, were refined after results on those cases had been seen, though nothing was fitted to them."}, "values": {"host_band_gap_eV": 0.47, "stable_charges": [0, -1], "transition_levels": [{"charges": "0/-1", "rests_on": "a hydrogen-like model with r²SCAN's band mass", "above_valence_band_eV": 0.0, "below_conduction_band_eV": 0.47, "kind": "shallow acceptor"}]}}}, "agreement": "The functionals r²SCAN+rVV10, HSE06 and DD-RSH-CAM agree that this defect can turn negative (an acceptor level), and that it is stable at a charge of 0 and −1. A level counts here however deep it is, and needn't dope the crystal. The one level that can be compared is (0/−1): r²SCAN+rVV10, HSE06 and DD-RSH-CAM make it shallow by the same hydrogen-like model, and differ by under 1% of the gap. These results aren't independent: the hybrids start from r²SCAN+rVV10's structures and spins, or from each other's, and try no other charge, and r²SCAN+rVV10 takes HSE06's band edges.", "formation_energy_from_the_elements_in_mid_gap": {"about": "The guest comes from its element at 0 K, and any atom that it replaces returns to its own, so no compound limits their chemical potentials. The Fermi level is in the middle of HSE06's gap, and each method has its own lowest charge there. The elements have r²SCAN's structures and magnetic orders in each method, but for weak moments and moves worth under 0.05 eV, and any change that r²SCAN found in a larger supercell is added in each. Unless it's noted otherwise, the r²SCAN and rev-vdW-DF2 values are VASP's, shifted by our DFT code's difference from it on single points in r²SCAN. The HSE06 value comes from the same code and supercells as its levels, with no dispersion forces. The rev-vdW-DF2 value comes from single points in VASP on r²SCAN's structures and spins, at each charge within 0.5 eV of the lowest in r²SCAN. HSE06's and rev-vdW-DF2's formation energies haven't been checked against measurements.", "r²SCAN+rVV10": {"program": "VASP, shifted towards our DFT code", "charge": -1, "energy_eV": 0.48}, "HSE06": {"program": "our DFT code", "charge": -1, "energy_eV": 0.4, "by_charge_with_fermi_level_at_valence_band_top_eV": {"−1": 0.71}}, "rev-vdW-DF2": {"program": "VASP, shifted towards our DFT code", "charge": -1, "energy_eV": 0.21}, "agreement": {"on_the_sign": "they agree", "spread_eV": 0.27, "spread_as_percent_of_the_mean_size": 74}}, "explaining_quantities": {"about": "These are for the first supercell, and the charges that came out stable, except those whose energy is only an estimate. Each functional relaxes from the last one's structure, and stops once it's predicted to gain under 8 meV more (16 in r²SCAN, after its first step), so distances may be a few hundredths of an Å off its own minimum, or still the last one's. One k-point can split bonds that should be equal, by as much as 6% for a soft centre in a narrow gap, and so a splitting of that size doesn't show a real distortion. A guest's move off its site may be false too. Orbitals are Kohn–Sham ones at the supercell's one k-point, which misses the band edges, and count from that functional's own valence-band top with no correction for the cell's charge, so they aren't transition levels. The nearest atoms needn't all be bonded.", "host_band_edges_on_r²SCAN+rVV10's_structure_with_the_mean_potentials_aligned": {"r²SCAN+rVV10": {"valence_band_top_eV": 0.0, "conduction_band_bottom_eV": 0.44}, "HSE06": {"valence_band_top_eV": -0.16, "conduction_band_bottom_eV": 0.44}}, "host_static_permittivity_in_r²SCAN_principal_values": [27.1, 157.0, 159.9], "r²SCAN+rVV10": {"moments_and_shares": "within VASP's atomic spheres", "nearest_atoms_of_the_replaced_atom_Å": {"Te": [3.05, 3.06, 3.09, 3.22, 3.22, 3.24]}, "by_charge": {"-1": {"no_atom_moved_in_this_functional": true, "nearest_atoms_Å": {"Te": [2.87, 2.88, 2.91, 3.14, 3.16, 3.2]}, "guest_off_its_site_Å": 0.02, "largest_move_of_a_host_atom_Å": 0.2, "the_cell's_moment_μB": 0, "highest_filled_orbital": {"eV": -0.2, "percent_on_the_guest": 3}, "lowest_empty_orbital": {"eV": 0.64, "percent_on_the_guest": 2}}}}, "HSE06": {"moments_and_shares": "Hirshfeld's and Voronoi's, in our DFT code", "nearest_atoms_of_the_replaced_atom_Å": {"Te": [3.04, 3.06, 3.08, 3.21, 3.21, 3.23]}, "by_charge": {"-1": {"nearest_atoms_Å": {"Te": [2.87, 2.88, 2.92, 3.15, 3.17, 3.22]}, "guest_off_its_site_Å": 0.02, "largest_move_of_a_host_atom_Å": 0.18, "the_cell's_moment_μB": 0, "highest_filled_orbital": {"eV": -0.2, "percent_on_the_guest": 2}, "lowest_empty_orbital": {"eV": 0.91, "percent_on_the_guest": 2}}}}, "DD-RSH-CAM": {"moments_and_shares": "Hirshfeld's and Voronoi's, in our DFT code", "nearest_atoms_of_the_replaced_atom_Å": {"Te": [3.05, 3.06, 3.09, 3.22, 3.22, 3.24]}, "by_charge": {"-1": {"nearest_atoms_Å": {"Te": [2.87, 2.89, 2.92, 3.15, 3.17, 3.22]}, "guest_off_its_site_Å": 0.02, "largest_move_of_a_host_atom_Å": 0.19, "the_cell's_moment_μB": 0, "highest_filled_orbital": {"eV": -0.21, "percent_on_the_guest": 3}, "lowest_empty_orbital": {"eV": 0.73, "percent_on_the_guest": 2}}}}}, "structure": {"host": {"relaxed_in": "r²SCAN+rVV10", "relaxed_by": "our DFT code", "cell": {"a": 7.526, "b": 4.339, "c": 10.692, "beta": 103.61}, "sites": [["Bi", "2m", 0.3967, 0, 0.1951], ["Sb", "2n", 0.1013, 0.5, 0.8084], ["Te", "1a", 0, 0, 0], ["Te", "1e", 0.5, 0.5, 0], ["Te", "2m", 0.2064, 0, 0.646], ["Te", "2n", 0.2771, 0.5, 0.3604]], "starting_structure": "an ordered model of a disordered alloy, made by putting other elements into a structure from the Materials Project or the Crystallography Open Database and relaxing it with the learned potential PET-OMat"}, "defect_in_r²SCAN+rVV10": {"supercell_vectors_Å": [[-7.526, 8.678, 0.004], [5.016, 4.339, 10.388], [2.51, 8.678, -10.393]], "the_16_nearest_atoms_from_the_guest_by_charge_Å": {"-1": [["Te", -1.19, 2.01, 1.66], ["Te", -1.19, -2.05, 1.64], ["Te", 2.45, -0.04, 1.57], ["Te", -2.43, -0.03, -1.99], ["Te", 1.24, 2.11, -2.0], ["Te", 1.23, -2.16, -2.02], ["Sb", -3.69, 2.13, -0.01], ["Sb", -3.68, -2.16, -0.03], ["Bi", -0.01, 4.29, 0.02], ["Sb", 3.73, 2.12, -0.04], ["Bi", 0.02, -4.3, 0.02], ["Sb", 3.74, -2.17, -0.02], ["Sb", -1.28, 2.14, -4.01], ["Sb", -1.26, -2.21, -4.02], ["Bi", 2.52, -0.03, -4.04], ["Te", -4.9, -0.04, 1.67]]}}}, "notes": {"on all the methods": ["Charges from +1 to −1 were calculated, in a supercell of 50 atoms whose images lie 11.5 Å apart. There, at one mean-value k-point, away from Γ, VASP relaxed 24 defect structures with PBEsol, and then, with r²SCAN+rVV10, the best at each charge that the defect held. A relaxation stops, often at its first step in the second functional, once it is predicted to gain under 4 meV more in the first or 8 meV in the second (16 after its first step), and that gain is counted. One that runs out of steps may have up to 50 meV left. The size correction (after Kumagai and Oba) uses a static permittivity of 27 to 160 by axis. Across a direct gap of only 0.47 eV that permittivity may be too large, and so the correction too small. It may also be unconverged. Of the structures in PBEsol, 4 began from random distortions, at a charge of −1. Where PBEsol left other forms near the best there, the lowest few were relaxed in r²SCAN+rVV10 too. That stage found no clearly lower state that is counted.", "Only the nearest neighbours are listed, so longer bonds may be left out.", "Every value leaves out spin–orbit coupling, which in r²SCAN+rVV10 narrows the host's gap by 0.35 eV (78%).", "The host was relaxed with its symmetry kept. On a coarser k-mesh that both codes took, VASP's gap with the supercell's PAW files differs from our DFT code's in HSE06 by −0.069 eV (−11.4%), and in DD-RSH-CAM by −0.055 eV (−11.9%). The conduction-band bottom is set by our DFT code's gap, so depths below it from VASP's cells would change by as much against VASP's own.", "DD-RSH-CAM's share of exact exchange comes from the electronic permittivity in r²SCAN, and wasn't made self-consistent. Fitted to the screening in the random-phase approximation on r²SCAN's bands, its inverse range is 1.17 Å⁻¹.", "Spin–orbit coupling closes the host's gap in r²SCAN, or nearly does, and may invert its bands, so that gap's change may understate how far the edges move.", "The search can still miss a lower structure. In 91 settled defects of a random sample, twelve further random starting structures at each charge that they held lowered the least energy at some Fermi level by over 0.1 eV in 11, in r²SCAN's first supercell. The median of those falls was 0.4 eV (17% of the gap), and the largest 1.9 eV. Counting unstable charges too, 27 of 424 states fell by over 0.1 eV. This record's values include no such further random structures.", "To scale any error here, 0.1 eV is 17% of this crystal's gap in HSE06. The tests and other runs of ours that the methods' notes cite mostly used earlier builds of the programs."], "on r²SCAN+rVV10": ["Aligned by the mean electrostatic potential, HSE06's valence-band top lies 0.16 eV below r²SCAN+rVV10's, and its conduction-band bottom 0.01 eV above r²SCAN+rVV10's, whose gap is 0.44 eV with the supercell's settings. Unless it is said below, a deep level stays put while those edges move, so its depth changes by that edge's shift.", "With r²SCAN+rVV10, VASP also relaxed the states that are stable or nearly so in a larger supercell, of 100 atoms whose images lie 15.1 Å apart, and corrected them likewise. That changed their energies by +0.01 eV at −1. In that cell they and the perfect crystal were last relaxed with four k-points in place of one, which by itself changed their energies by up to 0.01 eV. The results include those changes, while the structures are the first cell's. Any other charge takes the change of the nearest one that was repeated. Counting from the valence-band top, the first cell alone gave (0/−1) shallow, under 0.01 eV from the valence-band top by a hydrogen-like model.", "The level (0/−1) is shallow: no deeper state of its hole was found by a search that began in PBEsol, and a hydrogen-like model with a calculated band mass of 0.17 free-electron masses binds it by under 0.01 eV.", "At a charge of −1, it has 6 Te at 2.87 to 3.20 Å, where Bi had 6 Te at 3.06 to 3.23 Å.", "These energies put the crystal 2 meV per atom above its competing phases of other formulas, which is within the functional's error, so it is taken as level with them, which narrows the chemical potentials' range or fixes them.", "With the Fermi level less than 0.23 eV below the conduction-band bottom its energy is below zero, so it would form until it had pushed the Fermi level back.", "The chemical potentials rest on energies at 0 K in r²SCAN+rVV10, by our DFT code, of the elements, the host and any competing phases, each relaxed within its symmetry and searched for lower magnetic states in small cells. Those phases were picked from lists of known and predicted crystals by earlier calculations and learned potentials' estimates, so one may have been missed. Unmeasured cells that seem to be only the host with a little of the guest weren't counted.", "The formation energy depends only on the difference between the two chemical potentials, and other pairs may give the same.", "The potentials depend on a compound of which our lists have no measured structure. If it isn't really so stable, the defect would usually cost less."], "on HSE06": ["Our DFT code then relaxed the perfect cell and two of the defect's structures in HSE06, on the same lattice but without dispersion forces. The perfect cell's atoms moved by up to 0.05 Å, which gained 0.05 eV, and the defect's structures were given the same moves beforehand. The valence-band top and the gap of 0.63 eV are HSE06's by our DFT code for the crystal's own cell, whose atoms were relaxed likewise, but on a k-mesh and with its symmetry kept. That widened the gap by 0.03 eV.", "At each structure's end our DFT code searched for a lower electronic state, with the net spin free. The atoms were held in that search, so it can miss a state that is lower only once they have moved. For the states that count it found none more than 0.03 eV lower.", "With r²SCAN+rVV10, VASP also relaxed the states that are stable or nearly so in a larger supercell, of 100 atoms whose images lie 15.1 Å apart, and corrected them likewise. That changed their energies by +0.01 eV at −1. In that cell they and the perfect crystal were last relaxed with four k-points in place of one, which by itself changed their energies by up to 0.01 eV. HSE06 wasn't run in that cell, and its energies at those charges are given the same changes. Any other charge takes the change of the nearest one that was repeated.", "As the Fermi level rises through the gap, the defect's charge goes from 0 to −1. (0/−1) is shallow: no deeper state of its hole was found, and a hydrogen-like model with a calculated band mass of 0.17 free-electron masses binds it by under 0.01 eV. No positive state was found to be stable in the gap.", "Counting from the valence-band top, the study from r²SCAN+rVV10's energies, in HSE06's gap of 0.60 eV on r²SCAN's structure, has (0/−1) shallow, under 0.01 eV from the valence-band top by a hydrogen-like model.", "At a charge of −1, it has 6 Te at 2.87 to 3.22 Å, where Bi had 6 Te at 3.06 to 3.22 Å.", "In HSE06 some of the charge is in a band at a charge of 0, so that state is left out.", "The defect's own relaxation in HSE06 gained 0.01 eV at −1.", "These further numbers aren't settled. A state at a charge of 0 isn't counted, since some of the charge is in a band. If it is counted, then by HSE06's own states, at 0 and −1, (0/−1) lies 0.09 eV inside the valence band. The energy of so spread a hole depends on the cell. At its one k-point, the perfect crystal's highest filled level lies 0.21 eV below the valence-band top, and the hole gains up to 0.08 eV by exchange with itself.", "A shallow level's depth isn't the hybrid's own, since the model takes the mass and permittivity that the study in r²SCAN used."], "on DD-RSH-CAM": ["Our DFT code then relaxed the perfect cell and two of the defect's structures in DD-RSH-CAM, on the same lattice but without dispersion forces. The perfect cell's atoms moved by up to 0.02 Å, which gained 0.00 eV, and the defect's structures were given the same moves beforehand. The valence-band top and the gap of 0.47 eV are DD-RSH-CAM's by our DFT code for the crystal's own cell, whose atoms were relaxed likewise, but on a k-mesh and with its symmetry kept. That widened the gap by 0.01 eV. DD-RSH-CAM's share of exact exchange falls from 100% at short range to 3% at long range, which is the inverse of the crystal's electronic permittivity, and is half way between at 0.4 Å.", "At each structure's end our DFT code searched for a lower electronic state, with the net spin free. The atoms were held in that search, so it can miss a state that is lower only once they have moved. For the states that count it found none more than 0.03 eV lower.", "With r²SCAN+rVV10, VASP also relaxed the states that are stable or nearly so in a larger supercell, of 100 atoms whose images lie 15.1 Å apart, and corrected them likewise. That changed their energies by +0.01 eV at −1. In that cell they and the perfect crystal were last relaxed with four k-points in place of one, which by itself changed their energies by up to 0.01 eV. DD-RSH-CAM wasn't run in that cell, and its energies at those charges are given the same changes. Any other charge takes the change of the nearest one that was repeated.", "As the Fermi level rises through the gap, the defect's charge goes from 0 to −1. (0/−1) is shallow: no deeper state of its hole was found, and a hydrogen-like model with a calculated band mass of 0.17 free-electron masses binds it by under 0.01 eV. No positive state was found to be stable in the gap.", "Counting from the valence-band top, the study from r²SCAN+rVV10's energies, in HSE06's gap of 0.6 eV, has (0/−1) shallow, under 0.01 eV from the valence-band top by a hydrogen-like model.", "At a charge of −1, it has 6 Te at 2.87 to 3.22 Å, where Bi had 6 Te at 3.06 to 3.23 Å.", "In DD-RSH-CAM some of the charge is in a band at a charge of 0, so that state is left out.", "The defect's own relaxation in DD-RSH-CAM gained 0.00 eV at −1.", "These further numbers aren't settled. A state at a charge of 0 isn't counted, since some of the charge is in a band. If it is counted, then by DD-RSH-CAM's own states, at 0 and −1, (0/−1) lies 0.12 eV inside the valence band. The energy of so spread a hole depends on the cell. At its one k-point, the perfect crystal's highest filled level lies 0.23 eV below the valence-band top, and the hole gains up to 0.06 eV by exchange with itself.", "A shallow level's depth isn't the hybrid's own, since the model takes the mass and permittivity that the study in r²SCAN used."]}, "run_times": ["HSE06 single point, with a search for lower states, in our DFT code (50 atoms): 13 s on one H100.", "HSE06 relaxation, with a search for lower states, in our DFT code, 3 runs (50 atoms): 161 to 973 s each on 8 vCPUs (AMD EPYC, Intel Xeon).", "HSE06 band edges of the host in our DFT code (10 atoms): 12 s on 16 vCPUs (AMD EPYC).", "HSE06 relaxation of the host's own cell in our DFT code (10 atoms): 47 s on 8 vCPUs (AMD EPYC).", "HSE06 band edges of the host in our DFT code (10 atoms): 24 s on 8 vCPUs (AMD EPYC).", "DD-RSH-CAM single point, with a search for lower states, in our DFT code (50 atoms): 219 s on 8 vCPUs (AMD EPYC).", "DD-RSH-CAM relaxation, with a search for lower states, in our DFT code, 3 runs (50 atoms): 155 to 900 s each on 8 vCPUs (AMD EPYC, Intel Xeon).", "DD-RSH-CAM band edges of the host in our DFT code (10 atoms): 14 s on 16 vCPUs (AMD EPYC).", "DD-RSH-CAM relaxation of the host's own cell in our DFT code (10 atoms): 58 s on 8 vCPUs (AMD EPYC).", "DD-RSH-CAM band edges of the host in our DFT code (10 atoms): 74 s on 8 vCPUs (Intel Xeon).", "HSE06 single point of a reference in our DFT code, 2 runs (2 atoms): 16 s each on 8 vCPUs (AMD EPYC).", "r²SCAN+rVV10 single point, with a search for lower states, in our DFT code, 2 runs (50 atoms): 65 to 180 s each on 8 vCPUs (Intel Xeon).", "r²SCAN+rVV10 single point of a reference in our DFT code, 2 runs (2 atoms): 5 to 13 s each on 8 vCPUs (Intel Xeon)."]}